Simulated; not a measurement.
{"formula": "Cs3RuO3", "space_group": "Cmcm", "property": "Mössbauer parameters", "of": {"nucleus": "99Ru"}, "method": {"name": "r²SCAN+rVV10", "program": "dft", "known_error": "In our tests its isomer shifts missed 11 measured ones by 0.06 mm/s on average, of a range of 1.9."}, "notes": ["The parameters are for atoms at rest. Velocities are for the γ ray of 89.4 keV. The coupling is eQVzz, for the excited level's tabulated quadrupole moment Q of +231 mb (Stone, IAEA, INDC(NDS)-0833, 2021).", "The hyperfine field rests on the calculated magnetic order, leaves out its orbital and dipolar parts, which can be as large, and isn't given as a value. In our tests on two oxides, with parallel spins, it was 0.9 and 2.9 times the measured one.", "The isomer shift is against Ru metal, from the density at the nucleus by a straight line that is fitted to the measured shifts of 11 sites. Four of those are complex ions, which we calculated in salts of our own choice. We haven't compared this nucleus's calculated couplings with measured ones.", "The gradients are those of the magnetic state, whose order, uneven filling of the orbitals or slight distortion can give a site a gradient or an asymmetry that the structure's symmetry forbids.", "The gradient at Ru depends on how its open d shell is filled, which spin–orbit coupling, left out here, can change. In our tests on four salts of Fe with nearly degenerate d orbitals, the splittings were mostly 1.6 to 3 times too large.", "The remaining notes are on the crystal's structure and ground state.", "Without a U, the gap in r²SCAN+rVV10 of a compound with moments on an open d shell can be several times too narrow.", "r²SCAN+rVV10 can choose the wrong magnetic order, or give one to a crystal that really has none."], "caution": "The crystal's structure or ground state is in some doubt; see the notes after the results.", "structure": {"cell": {"a": 9.69, "b": 11.914, "c": 6.077}, "sites": [["Cs", "4c", 0, 0.1097, 0.25], ["Cs", "8g", 0.1984, 0.3882, 0.25], ["Ru", "4c", 0, 0.7047, 0.25], ["O", "4c", 0, 0.8617, 0.25], ["O", "8g", 0.1708, 0.6443, 0.25]], "relaxed_in": "r²SCAN+rVV10", "starting_structure": "a calculated one from the Alexandria database"}, "values": {"sites": {"Ru": {"isomer_shift_mm_per_s": 0.22, "quadrupole_coupling_mm_per_s": -1.49, "Vzz_1e21_V_per_m2": -19.2, "asymmetry": 0.41, "Vzz_axis": "along c", "contact_hyperfine_field_T": null}}}, "ground_state": {"method": "r²SCAN+rVV10", "program": "dft", "energy_above_hull_meV_per_atom": 0, "magnetic_order": "antiferromagnetic"}, "notes_on_the_results": {"notes": ["At Ru the calculation gives a contact hyperfine field of size 16.6 T.", "By Löwdin's projections, Ru's d orbitals hold 6.56 electrons, and dxy + dx²−y² − (dxz + dyz)/2 − dz² is −1.40, with z along the axis of Vzz. These counts move charge from anions to cations, so they compare only between sites with like neighbours, and to about 0.03 electron. A positive imbalance makes Vzz more positive, but uneven p orbitals, which aren't counted, often outweigh it.", "The remaining notes are on the crystal's structure and ground state.", "The crystal's relaxation began in space group P2_1/m with 14 atoms in the primitive cell, and ended within 0.03 Å of the higher symmetry of space group Cmcm.", "An estimate puts this formula's other structure higher. It rests on a stored DFT result in the DFT code's r²SCAN, shifted by a fit to the scale of the DFT code's r²SCAN+rVV10. Only the shift depends on a structure that a learned potential relaxed.", "The ground state leaves out spin–orbit coupling, which is strong on Ru, and can change or remove the moments, and with them the order and any gap."]}, "run_times": {"this_property": ["r²SCAN+rVV10 single point with electric field gradients (28 atoms, 60 k-points, spin-polarised): 83 s on 16 vCPUs (Intel Xeon).", "r²SCAN+rVV10 single point (28 atoms, 60 k-points, spin-polarised): 94 s on 16 vCPUs (Intel Xeon).", "Together these used 47 vCPU-minutes."]}}